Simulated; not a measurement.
{"formula": "Na3Mg(CO3)(PO4)", "space_group": "P2_1/m", "property": "Raman spectrum", "method": {"name": "harmonic modes at Γ, from force constants, Born charges and Raman tensors by perturbation theory in r²SCAN, with Placzek's formula for a powder's areas at 532 nm and 300 K, off resonance", "program": "The DFT code, with our own scripts for the modes, their symmetries and their areas", "known_error": "In our tests on 40 insulators, half of 110 measured Raman lines were met within 1.4%, and nine in ten within 7%; the line of largest area was the one that is measured strongest in 8 of 10 crystals (whose spectra we took from memory), and no efficiency was set against a measured one."}, "notes": ["Strongest means of largest area. Widths aren't calculated, and a narrow line may stand taller.", "Only a few kinds of bond are examined in naming a mode's motion, so it may also stretch others.", "The remaining notes are on the crystal's structure and ground state.", "The gap in r²SCAN is typically 20 to 30% too narrow, by our tests."], "caution": "Some of these results are doubtful; see the notes after them.", "values": {"lines_allowed_by_symmetry": 39, "strongest_line_cm-1": 963, "strongest_line_percent_of_area": 27, "strongest_line_efficiency_1e-9_per_cm_per_sr": 21, "total_efficiency_1e-9_per_cm_per_sr": 78, "lines": [{"frequency_cm-1": 67, "symmetry": "Bg", "area_percent_of_strongest": 13, "kinetic_energy_and_motion": "Na 68%, O 27%"}, {"frequency_cm-1": 99, "symmetry": "Ag", "area_percent_of_strongest": "<1", "kinetic_energy_and_motion": "O 61%, Na 24%; shifts CO₃ groups"}, {"frequency_cm-1": 102, "symmetry": "Bg", "area_percent_of_strongest": 8, "kinetic_energy_and_motion": "O 83%; turns PO₄ groups"}, {"frequency_cm-1": 119, "symmetry": "Bg", "area_percent_of_strongest": 7, "kinetic_energy_and_motion": "Na 47%, O 41%"}, {"frequency_cm-1": 134, "symmetry": "Ag", "area_percent_of_strongest": "<1", "kinetic_energy_and_motion": "Na 70%, O 19%"}, {"frequency_cm-1": 137, "symmetry": "Ag", "area_percent_of_strongest": 4, "kinetic_energy_and_motion": "O 50%, Na 32%"}, {"frequency_cm-1": 153, "symmetry": "Ag", "area_percent_of_strongest": 4, "kinetic_energy_and_motion": "O 62%, Na 20%"}, {"frequency_cm-1": 153, "symmetry": "Bg", "area_percent_of_strongest": 3, "kinetic_energy_and_motion": "Na 78%"}, {"frequency_cm-1": 156, "symmetry": "Bg", "area_percent_of_strongest": "<1", "kinetic_energy_and_motion": "Na 58%, O 36%"}, {"frequency_cm-1": 163, "symmetry": "Bg", "area_percent_of_strongest": 28, "kinetic_energy_and_motion": "O 53%, Na 38%"}, {"frequency_cm-1": 164, "symmetry": "Ag", "area_percent_of_strongest": 1, "kinetic_energy_and_motion": "Na 52%, O 32%"}, {"frequency_cm-1": 185, "symmetry": "Ag", "area_percent_of_strongest": 1, "kinetic_energy_and_motion": "Na 52%, O 32%"}, {"frequency_cm-1": 200, "symmetry": "Ag", "area_percent_of_strongest": 2, "kinetic_energy_and_motion": "O 49%, Na 42%"}, {"frequency_cm-1": 208, "symmetry": "Bg", "area_percent_of_strongest": 9, "kinetic_energy_and_motion": "O 79%"}, {"frequency_cm-1": 219, "symmetry": "Ag", "area_percent_of_strongest": 2, "kinetic_energy_and_motion": "O 55%, Na 35%"}, {"frequency_cm-1": 225, "symmetry": "Bg", "area_percent_of_strongest": 26, "kinetic_energy_and_motion": "O 82%; turns CO₃ groups"}, {"frequency_cm-1": 249, "symmetry": "Bg", "area_percent_of_strongest": 2, "kinetic_energy_and_motion": "O 57%, P 17%"}, {"frequency_cm-1": 265, "symmetry": "Ag", "area_percent_of_strongest": 4, "kinetic_energy_and_motion": "O 56%, Na 26%"}, {"frequency_cm-1": 277, "symmetry": "Ag", "area_percent_of_strongest": 2, "kinetic_energy_and_motion": "Na 80%, O 16%"}, {"frequency_cm-1": 279, "symmetry": "Bg", "area_percent_of_strongest": 5, "kinetic_energy_and_motion": "Na 60%, O 38%"}, {"frequency_cm-1": 287, "symmetry": "Ag", "area_percent_of_strongest": 1, "kinetic_energy_and_motion": "Na 54%, O 31%"}, {"frequency_cm-1": 334, "symmetry": "Ag", "area_percent_of_strongest": 3, "kinetic_energy_and_motion": "Mg 73%, O 21%"}, {"frequency_cm-1": 341, "symmetry": "Bg", "area_percent_of_strongest": "<1", "kinetic_energy_and_motion": "Mg 63%, O 33%; stretches Mg–O"}, {"frequency_cm-1": 373, "symmetry": "Ag", "area_percent_of_strongest": 4, "kinetic_energy_and_motion": "Mg 65%, O 32%; stretches Mg–O"}, {"frequency_cm-1": 426, "symmetry": "Bg", "area_percent_of_strongest": 6, "kinetic_energy_and_motion": "O 98%; bends PO₄ groups"}, {"frequency_cm-1": 487, "symmetry": "Ag", "area_percent_of_strongest": 3, "kinetic_energy_and_motion": "O 86%; bends PO₄ groups"}, {"frequency_cm-1": 583, "symmetry": "Bg", "area_percent_of_strongest": 5, "kinetic_energy_and_motion": "O 78%, P 19%; bends PO₄ groups"}, {"frequency_cm-1": 587, "symmetry": "Ag", "area_percent_of_strongest": 4, "kinetic_energy_and_motion": "O 69%, P 26%; bends PO₄ groups"}, {"frequency_cm-1": 626, "symmetry": "Ag", "area_percent_of_strongest": 3, "kinetic_energy_and_motion": "O 75%, P 22%; bends PO₄ groups"}, {"frequency_cm-1": 693, "symmetry": "Ag", "area_percent_of_strongest": 2, "kinetic_energy_and_motion": "O 93%; bends CO₃ groups"}, {"frequency_cm-1": 732, "symmetry": "Ag", "area_percent_of_strongest": 3, "kinetic_energy_and_motion": "O 93%; bends CO₃ groups"}, {"frequency_cm-1": 864, "symmetry": "Bg", "area_percent_of_strongest": "<1", "kinetic_energy_and_motion": "C 78%, O 22%; bends CO₃ groups"}, {"frequency_cm-1": 963, "symmetry": "Ag", "area_percent_of_strongest": 100, "kinetic_energy_and_motion": "O 96%; stretches P–O"}, {"frequency_cm-1": 1028, "symmetry": "Ag", "area_percent_of_strongest": 16, "kinetic_energy_and_motion": "O 61%, P 39%; stretches P–O antisymmetrically"}, {"frequency_cm-1": 1047, "symmetry": "Bg", "area_percent_of_strongest": 12, "kinetic_energy_and_motion": "O 57%, P 42%; stretches P–O antisymmetrically"}, {"frequency_cm-1": 1066, "symmetry": "Ag", "area_percent_of_strongest": 5, "kinetic_energy_and_motion": "O 60%, P 40%; stretches P–O antisymmetrically"}, {"frequency_cm-1": 1089, "symmetry": "Ag", "area_percent_of_strongest": 71, "kinetic_energy_and_motion": "O 98%; stretches C–O symmetrically"}, {"frequency_cm-1": 1440, "symmetry": "Ag", "area_percent_of_strongest": 4, "kinetic_energy_and_motion": "C 73%, O 27%; stretches C–O antisymmetrically"}, {"frequency_cm-1": 1481, "symmetry": "Ag", "area_percent_of_strongest": 3, "kinetic_energy_and_motion": "C 73%, O 27%; stretches C–O antisymmetrically"}], "optical_modes_by_where_symmetry_allows_them": {"Raman": "24Ag + 15Bg", "infrared": "14Au + 22Bu"}, "mean_electronic_permittivity": 2.34}, "structure": {"cell": {"a": 5.126, "b": 6.606, "c": 8.805, "beta": 90.31}, "sites": [["Na", "2e", 0.2367, 0.25, 0.0815], ["Na", "4f", 0.2517, 0.505, 0.7349], ["Mg", "2e", 0.7834, 0.25, 0.6467], ["C", "2e", 0.7313, 0.25, 0.936], ["P", "2e", 0.2939, 0.25, 0.415], ["O", "2e", 0.1503, 0.25, 0.5674], ["O", "2e", 0.5268, 0.25, 0.8499], ["O", "2e", 0.5914, 0.25, 0.4467], ["O", "2e", 0.7104, 0.25, 0.0812], ["O", "2e", 0.9576, 0.25, 0.8728], ["O", "4f", 0.2231, 0.0623, 0.3189]], "relaxed_in": "r²SCAN", "starting_structure": "a calculated one from the Materials Project"}, "ground_state": {"method": "r²SCAN", "program": "dft", "energy_above_hull_meV_per_atom": 0, "magnetic_order": "none"}, "notes_on_the_results": {"notes": ["The line at 1089 cm⁻¹ is 71% as strong as the strongest, so the calculation's error could make them change places.", "In the vibration at 963 cm⁻¹, with the largest move of an atom taken as 0.1 Å, the first-order changes of length include +0.04 to +0.12 Å for P–O (1.53 to 1.55 Å long), −0.07 to 0.00 Å for Mg–O (2.01 to 2.23 Å long, and changing most at 2.01) and −0.03 to 0.00 Å for Na–O (2.30 to 2.70 Å long, and changing most at 2.51).", "For the three strongest lines, the sites with at least 15% of the kinetic energy are: O3 (43%) and O6 (41%) in the Ag line at 963 cm⁻¹; O2 (32%), O5 (32%) and O4 (31%) in the Ag line at 1089 cm⁻¹; O5 (46%) and Na2 (38%) in the Bg line at 163 cm⁻¹. An element's sites are numbered in the structure's order.", "In its harmonic spectrum, by frozen waves, a mode at Γ or on the zone's boundary is too soft, beside the calculation's noise, to be sure of its frequency or that it's real.", "The remaining notes are on the crystal's structure and ground state.", "Learned potentials relaxed some other structures of this formula and put them higher, and DFT didn't calculate them, so one may still be lower."]}, "run_times": {"this_property": ["r²SCAN DFPT Γ-point phonons, permittivity and Born charges with their ground state (26 atoms, 36 k-points, further k-points of its own for the field's response): 62 s on 16 vCPUs (AMD EPYC).", "r²SCAN DFPT Raman tensors and χ⁽²⁾ with their ground state (26 atoms, 18 k-points, 48-point k-mesh for the density and further k-points of its own for the field's response): 79 s on 16 vCPUs (Intel Xeon).", "Together these used 38 vCPU-minutes."]}}